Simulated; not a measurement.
{"formula": "Pb2O(SeO4)", "space_group": "C2/m", "property": "band gap under pressure", "method": {"name": "r²SCAN, from cells of slightly less and more volume with the shape and atoms relaxed, at 0 K", "program": "dft", "known_error": "In our tests of r²SCAN on nine mostly stiff crystals without moments, the gap's dE/d ln V was on average 1.0 eV from the measured one and its dE/dP 7 meV per GPa, though a soft crystal's error per GPa can be many times that."}, "notes": ["The slopes leave out spin–orbit coupling, which can change them.", "The remaining notes are on the crystal's structure and ground state.", "The gap in r²SCAN is typically 20 to 30% too narrow, by our tests."], "caution": "Some of these results are doubtful; see the notes after them.", "structure": {"cell": {"a": 14.093, "b": 5.75, "c": 7.21, "beta": 114.62}, "sites": [["Pb", "4i", 0.0186, 0, 0.2633], ["Pb", "4i", 0.3579, 0, 0.8894], ["Se", "4i", 0.3325, 0, 0.3405], ["O", "4g", 0, 0.2465, 0], ["O", "4i", 0.2091, 0, 0.3058], ["O", "4i", 0.4092, 0, 0.5871], ["O", "8j", 0.1458, 0.2686, 0.7718]], "relaxed_in": "r²SCAN", "starting_structure": "a calculated one from the Open Quantum Materials Database"}, "values": {"gap_slope_with_pressure_meV_per_GPa": -60.9, "gap_slope_with_log_volume_eV": 2.55, "least_direct_gap_slope_with_log_volume_eV": -0.39, "hydrostatic_bulk_modulus_GPa": 41.8}, "ground_state": {"method": "r²SCAN", "program": "dft", "energy_above_hull_meV_per_atom": 0, "band_gap_eV": 2.94, "band_gap_with_spin_orbit_eV": 2.89, "magnetic_order": "none"}, "notes_on_the_results": {"notes": ["With 2% less and more volume (steps of 0.02 in ln V), and the shape and atoms relaxed, the pressure changes by +0.88 and −0.79 GPa, which is a bulk modulus of 41.8 GPa. Each 1% of volume changes a by 0.22%, b by 0.30% and c by 0.35%, and the angles too.", "The r²SCAN gap changes by −51 meV when squeezed and by +51 meV when stretched, so dE/d ln V is 2.55 eV and dE/dP is −60.9 meV per GPa.", "The least direct gap changes by +9 meV when squeezed and by −7 meV when stretched, so its dE/d ln V is −0.39 eV and its dE/dP is 9.3 meV per GPa.", "A slope of under 1 eV in the volume is within the method's error, so even its sign is unsure."]}, "run_times": {"this_property": ["r²SCAN relaxation in a fixed cell, 9 runs (16 atoms, 147 k-points): from 12 s (1 step) to 34 s (7 steps) on 16 vCPUs, summing to 3.3 min.", "r²SCAN single point with band energies, 3 runs (16 atoms, 48 k-points, bands at 61 k-points): 10 to 12 s each on 16 vCPUs (AMD EPYC), summing to 32 s.", "Together these used 61 vCPU-minutes."]}}